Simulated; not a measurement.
{"formula": "Y2IrPdSi4", "space_group": "Amm2", "property": "orbital make-up of the electronic states", "method": {"name": "r²SCAN, with Löwdin's projections of the states", "program": "our DFT code", "known_error": "In our tests on 61 crystals, our DFT code and VASP agreed within 0.05 eV on a centre and 1 point on a share nine times in ten, but another choice of orbitals often changes a share by 10 to 60% of itself, and typically moves a centre by 0.1 eV, or by 0.3 for an early metal's d and 0.7 for a metal's p."}, "notes": ["Our DFT code projects the states on free atoms' orbitals, made orthogonal by Löwdin's method, and our own script averages over energy, so counts and shares are approximate.", "A shell's centre is the mean energy of the middle 80% of its filled states, over all its element's atoms, and its marks are the means around their 10% and 90% points. Its count includes its share of the bonds, so a formally empty shell has one too.", "Energies are from the Fermi level, and states are counted down to −12 eV, or −17 for Y 4d and Si 3p. A shell may have gaps between its marks, so its centre is a mean and needn't be a level. Weight in a distant band can pull a mark far out, and the centre too.", "Densities of states are of both spins, and are converged to about 5%, except beside narrow peaks and in dips. Those at the Fermi level are averaged over about 0.1 eV, so beside a steep edge they take in its tail.", "The rest of the states lies in shells that aren't named, such as most elements' outer s, or in no orbital, as between the atoms. Most metals' empty p shells aren't projected on, so their neighbours' counts and shares take in part of that weight.", "The d shell of Y is wide enough to take in part of the neighbours' states, so its weight in the filled states and at the Fermi level can be too high.", "These states are calculated without spin–orbit coupling, which would split Ir 5d."], "values": {"filled_shells": {"Y 4d": {"electrons_per_atom": 2.1, "centre_eV": -2.66, "lower_mark_eV": -8.0, "upper_mark_eV": -0.4}, "Ir 5d": {"electrons_per_atom": 8.1, "centre_eV": -3.68, "lower_mark_eV": -6.2, "upper_mark_eV": -1.3}, "Pd 4d": {"electrons_per_atom": 9.2, "centre_eV": -4.59, "lower_mark_eV": -6.4, "upper_mark_eV": -2.7}, "Si 3p": {"electrons_per_atom": 2.9, "centre_eV": -3.82, "lower_mark_eV": -7.6, "upper_mark_eV": -0.9}}, "states_at_the_fermi_level_per_eV_per_atom": 0.32, "mean_states_per_eV_per_atom_in_ranges_from_the_fermi_level": {"−1.5 to 0 eV": 0.49, "−0.3 to 0 eV": 0.37, "0 to 0.3 eV": 0.33, "0 to 1.5 eV": 0.29}, "shares_at_the_fermi_level_percent": {"Y 4d": 34, "Si 3p": 33, "Ir 5d": 11, "Pd 4d": 6, "the rest": 16}, "states_at_the_fermi_level_per_eV_per_atom_of_its_element": {"Y 4d": 0.45, "Ir 5d": 0.29, "Pd 4d": 0.15, "Si 3p": 0.21}}, "structure": {"cell": {"a": 4.156, "b": 4.124, "c": 16.744}, "sites": [["Y", "2a", 0, 0, 0], ["Y", "2b", 0.5, 0, 0.2092], ["Ir", "2a", 0, 0, 0.7837], ["Pd", "2b", 0.5, 0, 0.4317], ["Si", "2a", 0, 0, 0.3554], ["Si", "2a", 0, 0, 0.6443], ["Si", "2b", 0.5, 0, 0.5724], ["Si", "2b", 0.5, 0, 0.8537]], "relaxed_in": "r²SCAN", "starting_structure": "a calculated one from the Open Quantum Materials Database"}, "ground_state": {"method": "r²SCAN", "program": "our DFT code", "energy_above_hull_meV_per_atom": 43, "magnetic_order": "none"}, "notes_on_the_results": {"notes": ["Within 1.5 eV of the Fermi level the density of states, per eV and atom and averaged over about 0.1 eV, is highest (0.59) at −1.00 eV. Within 1.5 eV of the Fermi level it is lowest (0.23) at +0.80 eV."]}, "run_times": {"this_property": ["Our DFT code, r²SCAN single point with density of states (8 atoms, 9×9×9 k-mesh, 16×16×16 k-mesh for the density of states): 47 s on 16 vCPUs (AMD EPYC)."]}}